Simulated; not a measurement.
{"formula": "Rh5Pt7", "space_group": "P-1", "property": "magnetic ground state among collinear orders", "method": {"name": "r²SCAN", "program": "dft", "known_error": "On metals with no moment on V to Ni or in an f shell in our tests, it told rightly whether a magnet has a net moment or is an antiferromagnet in 4 of 7, gave moments to 7 of 18 that have no magnetic order, and made weak magnets' moments several times too large. Its competing phases and elements may have used any of our builds. Put on one zero, their energies agreed within 0.13 meV per atom in nine of ten, but about one magnetic run in fifty ended in another state."}, "notes": ["The moments are spins alone, and a site's is that within a sphere whose radius is about 0.4 of its atom's shortest bond.", "A label such as Rh1 counts that element's sites, in the structure's order.", "The values with spin–orbit coupling rest on a further run, with no atom moved and the spins started along c. All the others leave it out.", "The polarisation is averaged over about 0.1 eV.", "The magnetic orders were compared without spin–orbit coupling, which is strong on Rh, and can change which is lowest.", "r²SCAN can give a metal moments that are too large, or that the real one lacks, and can choose the wrong order."], "caution": "Some of these results are doubtful; see the notes after them.", "structure": {"cell": {"a": 4.763, "b": 4.766, "c": 9.128, "alpha": 79.87, "beta": 84.93, "gamma": 60.03}, "sites": [["Rh", "1a", 0, 0, 0], ["Rh", "2i", 0.3349, 0.0822, 0.7472], ["Rh", "2i", 0.334, 0.8361, 0.5005], ["Pt", "1g", 0, 0.5, 0.5], ["Pt", "2i", 0.0003, 0.2462, 0.2512], ["Pt", "2i", 0.333, 0.5836, 0.2525], ["Pt", "2i", 0.3356, 0.3306, 0.9995]], "relaxed_in": "r²SCAN", "starting_structure": "a calculated one from the Alexandria database"}, "values": {"magnetic_order": "ferromagnetic", "kind_of_order_is_decided_in_this_method": true, "net_moment_μB_per_formula_unit": 6.07, "magnetisation_T": 0.4, "site_moments_μB": {"Rh1": 0.79, "Rh2": 0.83, "Rh3": 0.76, "Pt1": 0.31, "Pt2": 0.34, "Pt3": 0.34, "Pt4": 0.3}, "spin_polarisation_at_fermi_level_percent": 21, "with_spin_orbit": {"sizes_of_spin_moments_μB": {"Rh": 0.68, "Pt": 0.26}, "net_spin_moment_μB_per_formula_unit": 5.07}, "without_it_on_the_same_k_points": {"sizes_of_spin_moments_μB": {"Rh": 0.82, "Pt": 0.33}, "net_spin_moment_μB_per_formula_unit": 6.21}, "list_of_orders": [{"order": "parallel spins", "energy_meV_per_magnetic_atom": 0}, {"order": "no moments", "energy_meV_per_magnetic_atom": 15.3}]}, "ground_state": {"method": "r²SCAN", "program": "dft", "energy_above_hull_meV_per_atom": 6}, "notes_on_the_results": {"notes": ["By their coarse meshes of k-points, the list's energies can be several meV off.", "This is the lowest state found from 52 collinear starts. The list's distances and energies, per Rh, are from rougher runs with fewer k-points, on the structure relaxed from parallel spins. With the two compared states relaxed and with the full k-points, the best other state lies 11.8 meV per Rh higher."]}}